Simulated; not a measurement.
{"formula": "InSe", "space_group": "R3m", "property": "a dopant's or impurity's charge states, levels and formation energy", "of": {"defect": "H on Se's site", "site": ["Se", "3a", 0, 0, 0.4938]}, "series": ["Guests on Se's site in InSe (R3m)", "H on Se's site in different crystals"], "results": {"r²SCAN+rVV10": {"method": {"name": "r²SCAN+rVV10 supercell at one k-point, searched from several starting structures in PBEsol, corrected for its size, and set against HSE06's band edges, with the energies of the states that are stable or nearly so from a larger supercell of 128 atoms at four k-points", "program": "VASP 6.6.1 for the supercells and the alignment of the band edges, and our DFT code for the host's permittivities, gap in HSE06 and competing phases, with our own scripts for the search, the relaxations and the size correction", "known_error": "As it's run here, 16 levels of single donors were 0.12 eV from measured ones on average, or 39% of their mean depth. It gave no value for 4 more, which may be the harder ones. The tests of the method as it's run here weren't blind: the calculation, and our rules for which values count, were refined after results on those cases had been seen, though nothing was fitted to them. With earlier builds and no larger supercell, a blind test missed our pass mark on 20 donors, whose depths were 0.15 eV from measured ones on average (75% of the mean depth). Formation energies were checked only for 8 interstitial 3d metals in Si, and were 0.43 eV (16%) from measured ones on average, and mostly too low.", "formation_energies": "They are VASP's, all raised by 0.01 eV, which is our DFT code's difference from it on single points at a charge of +1, each with its own elements. That is because VASP's PAW files here are lighter."}, "values": {"host_band_gap_in_HSE06_eV": 1.16, "stable_charges": [1, -1], "further_charges_may_be_stable": true, "transition_levels": [{"charges": "+1/-1", "above_valence_band_eV": 0.68, "below_conduction_band_eV": 0.48}], "formation_energy_with_fermi_level_at_valence_band_top_eV": {"+1": 1.73, "0": 2.42, "-1": 3.09, "-2": 4.98}, "formation_energy_with_fermi_level_in_mid_gap_eV": 2.31, "growth_for_these_energies": {"favours_the_defect": "most", "chemical_potentials_from_elements_at_0_K_eV": {"H": -0.71, "Se": -1.31}, "in_equilibrium_with": ["H₂ gas at 1000 K and 1 bar", "elemental In"]}, "capture_of_a_carrier": {"check_of_the_relaxation_energy": {"method": "r²SCAN+rVV10 in VASP, on its own structures, corrected for each cell's size", "in_the_first_supercell_at_one_k_point_eV": 0.32, "in_128_atoms_with_four_k_points_eV": 0.31, "doubt": "With the atoms held in the first supercell, that method's carrier may be mixed with its band, so that value isn't settled."}, "charge_before": -1, "captures": "hole", "zero_phonon_line_eV": 0.67, "relaxation_energy_eV": null, "mean_phonon_energy_meV": null, "huang_rhys_factor": null, "classical_barrier_to_nonradiative_capture_eV": null, "emission_peak_if_radiative_eV": null, "emission_width_at_300_K_eV": null}}, "bader_charges": {"method": "Bader's partition of r²SCAN+rVV10's density in our DFT code, on VASP's structures and spins, in units of e. They are usually much smaller than formal charges.", "by_the_cell's_charge": {"+1": {"guest": -0.44, "atom_that_it_replaces": -0.77, "nearest_neighbours": [{"element": "In", "count": 2, "mean_charge": 0.78, "in_the_perfect_crystal": 0.77}]}, "−1": {"guest": -0.39, "atom_that_it_replaces": -0.77, "nearest_neighbours": [{"element": "In", "count": 1, "mean_charge": 0.74, "in_the_perfect_crystal": 0.77}]}}}, "second_code": {"method": "Our DFT code repeated the stable states in r²SCAN+rVV10 as single points on VASP's structures and spins, with its own PAW files and its own energies of the elements. It then searched each for a lower electronic state, with the spin free and the atoms held. The structures, the band edges, any change in a larger supercell and any hydrogen-like estimate are taken from the first calculation, so those aren't checked.", "levels_above_valence_band": {"(+1/−1)": {"VASP_eV": 0.68, "dft_eV": 0.69, "difference_as_percent_of_the_gap": 1.2}}, "formation_energy_from_the_elements_in_mid_gap": {"VASP_eV": 2.9, "dft_eV": 2.91, "difference_as_percent": 0.4}, "search_by_charge": {"+1": "It found no state more than 0.05 eV lower.", "−1": "It found no state more than 0.05 eV lower."}}, "g0w0": {"method": "Our DFT code ran G₀W₀ from r²SCAN, without spin–orbit coupling, on the host's own cell, with a k-mesh of 7×7×3, and on the defect's closed shells, with the supercell's 48 sites and one k-point. A closed shell's quasiparticle gives the level with the atoms held, and our own code corrects that for the cell's size, taking its charge as a point. VASP's energy of the relaxation that follows is added where an electron leaves, and subtracted where one arrives. A level that takes several electrons at once is the mean of its steps. These levels weren't converged in the cell's size or checked against measurements, and a d or f level can depend strongly on the functional from which G₀W₀ starts.", "host's_gap_eV": 1.38, "levels": {"(+1/−1)": {"r²SCAN+rVV10's_level_as_percent_of_HSE06's_gap": 59, "G₀W₀'s_level_above_its_valence_band_eV": 0.85, "as_percent_of_its_gap": 62, "steps": [{"from_charge": 1, "to_charge": 0, "G₀W₀'s_level_with_the_atoms_held_eV": 1.44, "r²SCAN+rVV10's_relaxation_energy_eV": 0.5, "change_in_a_larger_supercell_eV": -0.01}, {"from_charge": -1, "to_charge": 0, "G₀W₀'s_level_with_the_atoms_held_eV": 0.4, "r²SCAN+rVV10's_relaxation_energy_eV": 0.32, "change_in_a_larger_supercell_eV": 0.05, "doubt": "With the atoms held in the first supercell, the carrier may be mixed with its band, so this relaxation energy isn't settled, and the level is less sure."}]}}}}, "HSE06": {"method": {"name": "HSE06 supercell at one k-point, with the atoms relaxed from where r²SCAN+rVV10 left them after a search in PBEsol, and corrected for its size, with r²SCAN+rVV10's changes of energy in a larger supercell of 128 atoms at four k-points", "program": "Our DFT code, after the semilocal runs in VASP 6.6.1, with our own scripts for the search, the relaxations and the size correction", "known_error": "As it's run here, 19 levels of single donors were 0.10 eV from measured ones on average, or 32% of their mean depth. It gave no value for 1 more, which may be the harder ones. The tests of the method as it's run here weren't blind: the calculation, and our rules for which values count, were refined after results on those cases had been seen, though nothing was fitted to them. With an earlier build of VASP, no larger supercell and the atoms held, a blind test missed our pass mark on 20 donors, whose depths were 0.13 eV from measured ones on average (59% of the mean depth)."}, "values": {"host_band_gap_eV": 1.15, "stable_charges": [1, -1], "further_charges_may_be_stable": true, "transition_levels": [{"charges": "+1/-1", "above_valence_band_eV": 0.75, "below_conduction_band_eV": 0.39}]}}, "DD-RSH-CAM": {"method": {"name": "DD-RSH-CAM supercell at one k-point, with the atoms relaxed from where r²SCAN+rVV10 left them after a search in PBEsol, and corrected for its size, with r²SCAN+rVV10's changes of energy in a larger supercell of 128 atoms at four k-points", "program": "Our DFT code, after the semilocal runs in VASP 6.6.1, with our own scripts for the search, the relaxations and the size correction", "known_error": "As it's run here, 20 levels of single donors were 0.15 eV from measured ones on average, or 50% of their mean depth, and mostly too deep. The tests of the method as it's run here weren't blind: the calculation, and our rules for which values count, were refined after results on those cases had been seen, though nothing was fitted to them. With an earlier build of VASP, no larger supercell and the atoms held, a blind test missed our pass mark on 17 donors, whose depths were 0.19 eV from measured ones on average (79% of the mean depth)."}, "values": {"host_band_gap_eV": 1.45, "stable_charges": [1, -1], "further_charges_may_be_stable": true, "transition_levels": [{"charges": "+1/-1", "above_valence_band_eV": 0.88, "below_conduction_band_eV": 0.57}]}}}, "agreement": "The functionals r²SCAN+rVV10, HSE06 and DD-RSH-CAM agree that this defect can turn positive (a donor level) or negative (an acceptor level), and that it is stable at a charge of +1 and −1. A level counts here however deep it is, and needn't dope the crystal. Further charges may be stable in each. The one level that can be compared is (+1/−1): r²SCAN+rVV10, HSE06 and DD-RSH-CAM put it 59%, 65% and 61% of the way up their gaps, and differ by 6% of the gap. These results aren't independent: the hybrids start from r²SCAN+rVV10's structures and spins, or from each other's, and try no other charge, and r²SCAN+rVV10 takes HSE06's band edges.", "formation_energy_from_the_elements_in_mid_gap": {"about": "The guest comes from its element at 0 K, and any atom that it replaces returns to its own, so no compound limits their chemical potentials. The Fermi level is in the middle of HSE06's gap, and each method has its own lowest charge there. The elements have r²SCAN's structures and magnetic orders in each method, but for weak moments and moves worth under 0.05 eV, and any change that r²SCAN found in a larger supercell is added in each. Unless it's noted otherwise, the r²SCAN and rev-vdW-DF2 values are VASP's, shifted by our DFT code's difference from it on single points in r²SCAN. The HSE06 value comes from the same code and supercells as its levels, with no dispersion forces. The rev-vdW-DF2 value comes from single points in VASP on r²SCAN's structures and spins, at each charge within 0.5 eV of the lowest in r²SCAN. HSE06's and rev-vdW-DF2's formation energies haven't been checked against measurements.", "r²SCAN+rVV10": {"program": "VASP, shifted towards our DFT code", "charge": 1, "energy_eV": 2.91}, "HSE06": {"program": "our DFT code", "charge": 1, "energy_eV": 2.74, "by_charge_with_fermi_level_at_valence_band_top_eV": {"+1": 2.17, "−1": 3.67}}, "rev-vdW-DF2": {"program": "VASP, shifted towards our DFT code", "charge": 1, "energy_eV": 2.57}, "agreement": {"on_the_sign": "they agree", "spread_eV": 0.34, "spread_as_percent_of_the_mean_size": 12}}, "explaining_quantities": {"about": "These are for the first supercell, and the charges that came out stable, except those whose energy is only an estimate. Each functional relaxes from the last one's structure, and stops once it's predicted to gain under 8 meV more (16 in r²SCAN, after its first step), so distances may be a few hundredths of an Å off its own minimum, or still the last one's. One k-point can split bonds that should be equal, by as much as 6% for a soft centre in a narrow gap, and so a splitting of that size doesn't show a real distortion. A guest's move off its site may be false too. Orbitals are Kohn–Sham ones at the supercell's one k-point, which misses the band edges, and count from that functional's own valence-band top with no correction for the cell's charge, so they aren't transition levels. The nearest atoms needn't all be bonded.", "host_band_edges_on_r²SCAN+rVV10's_structure_with_the_mean_potentials_aligned": {"r²SCAN+rVV10": {"valence_band_top_eV": 0.0, "conduction_band_bottom_eV": 0.79}, "HSE06": {"valence_band_top_eV": -0.2, "conduction_band_bottom_eV": 0.96}}, "host_static_permittivity_in_r²SCAN_principal_values": [7.6, 10.7, 10.7], "r²SCAN+rVV10": {"moments_and_shares": "within VASP's atomic spheres", "nearest_atoms_of_the_replaced_atom_Å": {"In": [2.65, 2.65, 2.65]}, "by_charge": {"+1": {"no_atom_moved_in_this_functional": true, "nearest_atoms_Å": {"In": [2.03, 2.05, 3.32]}, "guest_off_its_site_Å": 1.04, "largest_move_of_a_host_atom_Å": 0.41, "the_cell's_moment_μB": 0, "highest_filled_orbital": {"eV": -0.21, "percent_on_the_guest": 0}, "lowest_empty_orbital": {"eV": 1.1, "percent_on_the_guest": 1}}, "-1": {"nearest_atoms_Å": {"In": [1.76, 2.54, 3.05]}, "guest_off_its_site_Å": 1.0, "largest_move_of_a_host_atom_Å": 0.6, "the_cell's_moment_μB": 0, "highest_filled_orbital": {"eV": 0.02, "percent_on_the_guest": 2}, "lowest_empty_orbital": {"eV": 1.46, "percent_on_the_guest": 0}}}}, "HSE06": {"moments_and_shares": "Hirshfeld's and Voronoi's, in our DFT code", "nearest_atoms_of_the_replaced_atom_Å": {"In": [2.64, 2.64, 2.64]}, "by_charge": {"+1": {"nearest_atoms_Å": {"In": [2.03, 2.04, 3.34]}, "guest_off_its_site_Å": 1.02, "largest_move_of_a_host_atom_Å": 0.42, "the_cell's_moment_μB": 0, "highest_filled_orbital": {"eV": -0.22, "percent_on_the_guest": 1}, "lowest_empty_orbital": {"eV": 1.52, "percent_on_the_guest": 8}}, "-1": {"no_atom_moved_in_this_functional": true, "nearest_atoms_Å": {"In": [1.75, 2.53, 3.04]}, "guest_off_its_site_Å": 1.0, "largest_move_of_a_host_atom_Å": 0.6, "the_cell's_moment_μB": 0, "highest_filled_orbital": {"eV": 0.08, "percent_on_the_guest": 5}, "lowest_empty_orbital": {"eV": 1.87, "percent_on_the_guest": 4}}}}, "DD-RSH-CAM": {"moments_and_shares": "Hirshfeld's and Voronoi's, in our DFT code", "nearest_atoms_of_the_replaced_atom_Å": {"In": [2.64, 2.64, 2.64]}, "by_charge": {"+1": {"nearest_atoms_Å": {"In": [2.04, 2.05, 3.32]}, "guest_off_its_site_Å": 1.01, "largest_move_of_a_host_atom_Å": 0.41, "the_cell's_moment_μB": 0, "highest_filled_orbital": {"eV": -0.25, "percent_on_the_guest": 1}, "lowest_empty_orbital": {"eV": 1.74, "percent_on_the_guest": 8}}, "-1": {"no_atom_moved_in_this_functional": true, "nearest_atoms_Å": {"In": [1.75, 2.53, 3.04]}, "guest_off_its_site_Å": 1.0, "largest_move_of_a_host_atom_Å": 0.6, "the_cell's_moment_μB": 0, "highest_filled_orbital": {"eV": 0.07, "percent_on_the_guest": 5}, "lowest_empty_orbital": {"eV": 2.12, "percent_on_the_guest": 4}}}}}, "structure": {"host": {"relaxed_in": "r²SCAN+rVV10", "relaxed_by": "our DFT code", "cell": {"a": 4.019, "c": 25.252}, "sites": [["In", "3a", 0, 0, 0], ["In", "3a", 0, 0, 0.1103], ["Se", "3a", 0, 0, 0.2832], ["Se", "3a", 0, 0, 0.4938]], "starting_structure": "a calculated one from the Materials Project"}, "defect_in_r²SCAN+rVV10": {"supercell_vectors_Å": [[-8.038, 2.32, -8.417], [-2.01, -8.122, -8.417], [-10.048, 1.16, 8.417]], "the_16_nearest_atoms_from_the_guest_by_charge_Å": {"+1": [["In", -1.48, 1.32, -0.44], ["In", 0.41, -1.96, -0.44], ["In", 2.83, 1.61, -0.63], ["Se", -3.48, 0.27, 0.89], ["Se", -1.49, -3.16, 0.91], ["In", 0.49, -2.02, -3.23], ["In", -1.51, 1.43, -3.23], ["Se", -1.43, 3.65, 0.87], ["Se", 2.46, -3.1, 0.84], ["In", -3.52, -2.05, -0.4], ["Se", 0.51, -2.0, 3.95], ["In", 2.49, 1.43, -3.41], ["Se", -1.48, 1.44, 3.96], ["Se", 2.54, 3.74, 0.84], ["Se", 0.47, 0.27, -4.57], ["Se", 4.52, 0.3, 0.86]], "-1": [["In", 1.17, 0.93, -0.94], ["In", -1.27, -1.99, -0.93], ["In", -2.84, 0.54, -0.96], ["Se", 3.26, -0.2, 0.22], ["Se", 1.1, 3.32, 0.2], ["Se", 1.07, 1.0, 3.28], ["Se", 0.87, -3.5, 0.11], ["In", 1.04, 0.97, -3.74], ["In", 3.01, -2.5, -1.05], ["Se", -0.98, -2.46, 3.27], ["Se", -2.92, 3.09, 0.15], ["Se", -2.94, 0.96, 3.27], ["In", -0.98, -2.43, -3.74], ["In", -0.97, 4.38, -1.06], ["Se", -3.03, -3.69, 0.22], ["In", 1.06, -1.33, 4.54]]}}}, "notes": {"on all the methods": ["Charges from +1 to −3 were calculated, in a supercell of 48 atoms whose images lie 11.9 Å apart. There, at one mean-value k-point, away from Γ, VASP relaxed 83 defect structures with PBEsol, and then, with r²SCAN+rVV10, the best at each charge that the defect held. A relaxation stops, often at its first step in the second functional, once it is predicted to gain under 4 meV more in the first or 8 meV in the second (16 after its first step), and that gain is counted. One that runs out of steps may have up to 50 meV left. The size correction (after Kumagai and Oba) uses a static permittivity of 7.6 to 10.7 by axis. Of the structures in PBEsol, 36 began from random distortions on the reported site, at charges of +1, 0 and −1. Where PBEsol left other forms near the best there, the lowest few were relaxed in r²SCAN+rVV10 too. Last, eleven in PBEsol began from the best structure of a nearby charge. That stage found no clearly lower state that is counted. Since the first supercell's size can decide between close structures, four more of them, at charges of 0 and −1, were relaxed in r²SCAN+rVV10 in a larger one too. No clearly lower state came of that. Each of two sites of Se had its own search through the charges. The numbers here are for the site Se2, on which the defect costs least in r²SCAN+rVV10, to within 0.05 eV, at a charge of −1.", "The levels on the other site are only for information, and are from r²SCAN+rVV10's energies in the first supercell, counted from HSE06's valence-band top. On Se1 it costs 0.01 eV more in mid-gap, and has (+1/−1) at 0.65 eV.", "Only the nearest neighbours are listed, so longer bonds may be left out.", "An element's sites are numbered in the order in which the structure lists them.", "Every value leaves out spin–orbit coupling, which in r²SCAN+rVV10 narrows the host's gap by 0.02 eV (3%).", "The host was relaxed with its symmetry kept. On a coarser k-mesh that both codes took, VASP's gap with the supercell's PAW files differs from our DFT code's in HSE06 by −0.017 eV (−1.5%), and in DD-RSH-CAM by −0.008 eV (−0.5%).", "DD-RSH-CAM's share of exact exchange comes from the electronic permittivity in r²SCAN, and wasn't made self-consistent. Fitted to the screening in the random-phase approximation on r²SCAN's bands, its inverse range is 1.18 Å⁻¹.", "The search can still miss a lower structure. In 91 settled defects of a random sample, twelve further random starting structures at each charge that they held lowered the least energy at some Fermi level by over 0.1 eV in 11, in r²SCAN's first supercell. The median of those falls was 0.4 eV (17% of the gap), and the largest 1.9 eV. Counting unstable charges too, 27 of 424 states fell by over 0.1 eV. This record's values include no such further random structures.", "To scale any error here, 0.1 eV is 8.7% of this crystal's gap in HSE06. The tests and other runs of ours that the methods' notes cite mostly used earlier builds of the programs."], "on r²SCAN+rVV10": ["Aligned by the mean electrostatic potential, HSE06's valence-band top lies 0.20 eV below r²SCAN+rVV10's, and its conduction-band bottom 0.17 eV above r²SCAN+rVV10's, whose gap is 0.79 eV with the supercell's settings. Unless it is said below, a deep level stays put while those edges move, so its depth changes by that edge's shift.", "With r²SCAN+rVV10, VASP also relaxed the states that are stable or nearly so in a larger supercell, of 128 atoms whose images lie 16.1 Å apart, and corrected them likewise. That changed their energies by +0.09 eV at +1, +0.08 eV at 0 and +0.13 eV at −1. In that cell they and the perfect crystal were last relaxed with four k-points in place of one, which by itself changed their energies by up to 0.05 eV. The results include those changes, while the structures and the relaxation that follows a capture are the first cell's. Any other charge takes the change of the nearest one that was repeated. Counting from the valence-band top, the first cell alone gave (+1/−1) at 0.66 eV.", "The level (+1/−1) takes more than one electron at once, but there the charge 0 lies 0.01 eV higher, so near that a negative U isn't shown.", "At a charge of +1, it has 2 In at 2.04 Å, where Se had 3 In at 2.64 Å (of which 1 In is now 3.32 Å away), and lies 1.0 Å off the site. At a charge of −1, it has 2 In at 1.76 to 2.54 Å, where Se had 3 In at 2.64 Å (of which 1 In is now 3.05 Å away), and lies 1.0 Å off the site.", "At a charge of −1 the defect can capture a hole from the valence-band top, which frees 0.67 eV. The atoms then move, by 6.0 amu^½ Å in mass-weighted distance. Any error in HSE06's gap passes into these energies. This capture is at the level (0/−1), 0.67 eV above the valence-band top and 0.49 eV below the conduction-band bottom. That isn't among the levels above, since the state at a charge of 0 misses being stable by 0.01 eV where it comes nearest. In that state, with one unpaired electron and 36% of the atoms' spin on two In, it has 2 In at 1.84 to 2.09 Å, where Se had 3 In at 2.64 Å (of which 1 In is now 3.06 Å away), and lies 1.1 Å off the site. With the atoms held, the captured hole's level lies near its band as the supercell's own run has that, which needn't be at the edge from which these energies count. So it may be mixed with that band's states, which would weaken the forces, and the relaxation energy, the phonons' energy, the Huang–Rhys factor, the barrier and any emission aren't settled. In our tests of an earlier version of this method in GaN, emission peaks were 0.15 to 0.9 eV too low, or 4 to 26% of its gap.", "With the Fermi level at the valence-band top, the formation energy is 6.75 eV at a charge of −3. By these runs that charge is never stable, and in a larger cell the defect may not keep it.", "H₂ is taken as no richer than at 1000 K and 1 bar, and all else is at 0 K.", "The chemical potentials rest on energies at 0 K in r²SCAN+rVV10, by our DFT code, of the elements, the host and any competing phases, each relaxed within its symmetry and searched for lower magnetic states in small cells. Those phases were picked from lists of known and predicted crystals by earlier calculations and learned potentials' estimates, so one may have been missed. Unmeasured cells that seem to be only the host with a little of the guest weren't counted."], "on HSE06": ["Our DFT code then relaxed the perfect cell and five of the defect's structures in HSE06, on the same lattice but without dispersion forces. The perfect cell's atoms moved by up to 0.02 Å, which gained 0.04 eV, and the defect's structures were given the same moves beforehand. The valence-band top and the gap of 1.15 eV are HSE06's by our DFT code for the crystal's own cell, whose atoms were relaxed likewise, but on a k-mesh and with its symmetry kept. That narrowed the gap by 0.01 eV.", "At each structure's end our DFT code searched for a lower electronic state, with the net spin free. The atoms were held in that search, so it can miss a state that is lower only once they have moved. For the states that count it found none more than 0.03 eV lower.", "With r²SCAN+rVV10, VASP also relaxed the states that are stable or nearly so in a larger supercell, of 128 atoms whose images lie 16.1 Å apart, and corrected them likewise. That changed their energies by +0.09 eV at +1, +0.08 eV at 0 and +0.13 eV at −1. In that cell they and the perfect crystal were last relaxed with four k-points in place of one, which by itself changed their energies by up to 0.05 eV. HSE06 wasn't run in that cell, and its energies at those charges are given the same changes. Any other charge takes the change of the nearest one that was repeated.", "As the Fermi level rises through the gap, the defect's charge goes from +1 to −1. (+1/−1) lies 0.75 eV above the valence-band top and 0.39 eV below the conduction-band bottom. It takes more than one electron at once, but there the charge 0 lies 0.06 eV higher, so near that a negative U isn't shown.", "Counting from the valence-band top, the study from r²SCAN+rVV10's energies, in HSE06's gap of 1.16 eV on r²SCAN's structure, has (+1/−1) at 0.68 eV.", "At a charge of +1, it has 2 In at 2.04 Å, where Se had 3 In at 2.63 Å (of which 1 In is now 3.34 Å away), and lies 1.0 Å off the site. At a charge of −1, it has 2 In at 1.75 to 2.53 Å, where Se had 3 In at 2.63 Å (of which 1 In is now 3.04 Å away), and lies 1.0 Å off the site.", "The defect's own relaxation in HSE06 gained 0.01 eV at +1, 0.01 eV at 0, 0.00 eV at −1, 0.01 eV at −2 and 0.01 eV at −3.", "The following capture's numbers are only for information, and aren't settled, since one of its two states isn't counted as stable. At a charge of −1 the defect can capture a hole from the valence-band top, which frees 0.69 eV. The atoms then move, by 6.4 amu^½ Å in mass-weighted distance, and give 0.38 eV to phonons, so the emission peaks at 0.31 eV. Of that relaxation, 0.05 eV is the correction for the cell's size, mostly for the ions' polarisation beyond it. The motion and its forces are only those within the cell. By the forces that set off that motion, the phonons' mean energy is 38 meV, and so the Huang–Rhys factor is 10. That makes the band 0.29 eV wide at half its height in the cold, and 0.36 eV at 300 K. The two states' parabolas cross 0.06 eV up, which is the classical barrier to capture without light. Any error in HSE06's gap passes into these energies. This capture is at the level (0/−1), 0.69 eV above the valence-band top and 0.45 eV below the conduction-band bottom. That isn't among the levels above, since the state at a charge of 0 misses being stable by 0.06 eV where it comes nearest. In that state, with one unpaired electron and 40% of the atoms' spin on two In, it has 2 In at 1.88 to 2.10 Å, where Se had 3 In at 2.63 Å (of which 1 In is now 3.06 Å away), and lies 1.1 Å off the site."], "on DD-RSH-CAM": ["Our DFT code then relaxed the perfect cell and five of the defect's structures in DD-RSH-CAM, on the same lattice but without dispersion forces. The perfect cell's atoms moved by up to 0.01 Å, which gained 0.04 eV, and the defect's structures were given the same moves beforehand. The valence-band top and the gap of 1.45 eV are DD-RSH-CAM's by our DFT code for the crystal's own cell, whose atoms were relaxed likewise, but on a k-mesh and with its symmetry kept. That narrowed the gap by 0.03 eV. DD-RSH-CAM's share of exact exchange falls from 100% at short range to 14% at long range, which is the inverse of the crystal's electronic permittivity, and is half way between at 0.4 Å.", "At each structure's end our DFT code searched for a lower electronic state, with the net spin free. The atoms were held in that search, so it can miss a state that is lower only once they have moved. For the states that count it found none more than 0.03 eV lower.", "With r²SCAN+rVV10, VASP also relaxed the states that are stable or nearly so in a larger supercell, of 128 atoms whose images lie 16.1 Å apart, and corrected them likewise. That changed their energies by +0.09 eV at +1, +0.08 eV at 0 and +0.13 eV at −1. In that cell they and the perfect crystal were last relaxed with four k-points in place of one, which by itself changed their energies by up to 0.05 eV. DD-RSH-CAM wasn't run in that cell, and its energies at those charges are given the same changes. Any other charge takes the change of the nearest one that was repeated.", "As the Fermi level rises through the gap, the defect's charge goes from +1 to −1. (+1/−1) lies 0.88 eV above the valence-band top and 0.57 eV below the conduction-band bottom. It takes more than one electron at once, but there the charge 0 lies 0.04 eV higher, so near that a negative U isn't shown.", "Counting from the valence-band top, the study from r²SCAN+rVV10's energies, in HSE06's gap of 1.2 eV, has (+1/−1) at 0.68 eV. That puts (+1/−1) 0.48 eV below HSE06's conduction-band bottom.", "At a charge of +1, it has 2 In at 2.04 Å, where Se had 3 In at 2.63 Å (of which 1 In is now 3.32 Å away), and lies 1.0 Å off the site. At a charge of −1, it has 2 In at 1.75 to 2.53 Å, where Se had 3 In at 2.63 Å (of which 1 In is now 3.04 Å away), and lies 1.0 Å off the site.", "The defect's own relaxation in DD-RSH-CAM gained 0.00 eV at +1, 0.01 eV at 0, 0.00 eV at −1, 0.02 eV at −2 and 0.01 eV at −3.", "The following capture's numbers are only for information, and aren't settled, since one of its two states isn't counted as stable. At a charge of −1 the defect can capture a hole from the valence-band top, which frees 0.84 eV. The atoms then move, by 6.4 amu^½ Å in mass-weighted distance, and give 0.41 eV to phonons, so the emission peaks at 0.43 eV. Of that relaxation, 0.05 eV is the correction for the cell's size, mostly for the ions' polarisation beyond it. The motion and its forces are only those within the cell. By the forces that set off that motion, the phonons' mean energy is 43 meV, and so the Huang–Rhys factor is 9.5. That makes the band 0.31 eV wide at half its height in the cold, and 0.38 eV at 300 K. The two states' parabolas cross 0.11 eV up, which is the classical barrier to capture without light. Any error in DD-RSH-CAM's gap passes into these energies. This capture is at the level (0/−1), 0.84 eV above the valence-band top and 0.61 eV below the conduction-band bottom. That isn't among the levels above, since the state at a charge of 0 misses being stable by 0.04 eV where it comes nearest. In that state, with one unpaired electron and 40% of the atoms' spin on two In, it has 2 In at 1.89 to 2.09 Å, where Se had 3 In at 2.63 Å (of which 1 In is now 3.06 Å away), and lies 1.1 Å off the site."]}, "run_times": ["HSE06 single point, with a search for lower states, in our DFT code, 2 runs (48 atoms): 355 to 568 s each on 8 vCPUs (AMD EPYC).", "HSE06 relaxation, with a search for lower states, in our DFT code, 7 runs (48 atoms): 376 to 1,868 s each on 8 vCPUs (AMD EPYC, Intel Xeon).", "HSE06 band edges of the host in our DFT code, 2 runs (4 atoms): 13 to 32 s each on 16 vCPUs (AMD EPYC, Intel Xeon).", "HSE06 relaxation of the host's own cell in our DFT code (4 atoms): 19 s on 8 vCPUs (Intel Xeon).", "DD-RSH-CAM single point, with a search for lower states, in our DFT code, 2 runs (48 atoms): 733 to 1,203 s each on 8 vCPUs (AMD EPYC, Intel Xeon).", "DD-RSH-CAM relaxation, with a search for lower states, in our DFT code, 7 runs (48 atoms): 517 to 2,361 s each on 8 vCPUs (AMD EPYC, Intel Xeon).", "DD-RSH-CAM band edges of the host in our DFT code, 2 runs (4 atoms): 20 to 46 s each on 16 vCPUs (AMD EPYC, Intel Xeon).", "DD-RSH-CAM relaxation of the host's own cell in our DFT code (4 atoms): 23 s on 8 vCPUs (Intel Xeon).", "HSE06 single point of a reference in our DFT code, 2 runs (2 to 3 atoms): 5 to 26 s each on 8 vCPUs (AMD EPYC).", "r²SCAN+rVV10 single point, with a search for lower states, in our DFT code, 3 runs (48 atoms): 59 to 116 s each on 8 vCPUs (AMD EPYC, Intel Xeon).", "r²SCAN+rVV10 single point of a reference in our DFT code, 2 runs (2 to 3 atoms): 4 to 6 s each on 8 vCPUs (AMD EPYC, Intel Xeon).", "G₀W₀ of the host in our DFT code (4 atoms): 76 s on 16 vCPUs (Intel Xeon).", "G₀W₀ of a doped supercell in our DFT code, 2 runs (48 atoms): 88 to 238 s each on 16 vCPUs (Intel Xeon)."]}